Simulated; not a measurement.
{"material": "amorphous Al₆₇Hf₃₃ oxide", "nominal_atomic_percent": {"Al": 25.14, "Hf": 12.38, "O": 62.48}, "how_its_cells_were_made": "The learned potential PET-MAD-S 1.6 cooled 6 melts of about 100 atoms (starting temperature 3900 to 4400 K) at 87 to 97 K/ps, with its pressure corrected to DFT's, to 45% of their starting temperature, and then to 300 K in a few ps. VASP, in r²SCAN+rVV10 without spin, then relaxed each glass's atoms and volume at 0 K. Springs kept the hot anions from pairing. So fast a quench leaves more disorder than a real glass has, and the composition may really crystallise or unmix.", "cell": "Number 1 of 6. One cell's values scatter about the glass's.", "atoms_in_the_cell": {"Al": 24, "Hf": 12, "O": 60}, "structure": {"method": "A learned potential's quench, last relaxed in r²SCAN+rVV10 by our DFT code.", "cubic_cell_side_angstrom": 10.2, "positions_angstrom": {"Al": [[0.27, 4.77, 6.04], [5.51, 2.26, 4.21], [10.19, 5.17, 9.28], [3.5, 3.69, 5.94], [8.31, 7.58, 10.09], [7.85, 5.63, 4.81], [1.35, 6.92, 7.62], [2.47, 4.24, 9.01], [6.54, 6.64, 2.56], [5.74, 9.81, 7.78], [1.06, 3.47, 1.59], [2.15, 5.37, 3.91], [1.42, 7.75, 0.11], [2.72, 2.07, 3.24], [5.65, 9.18, 0.75], [1.39, 1.88, 5.82], [2.89, 0.98, 0.28], [0.37, 1.87, 8.71], [1.21, 9.69, 7.77], [5.48, 2.12, 1.33], [7.37, 7.35, 6.79], [6.71, 3.57, 6.62], [0.04, 7.64, 5.15], [4.78, 2.38, 8.37]], "Hf": [[3.98, 7.43, 8.64], [8.36, 4.34, 1.35], [4.5, 6.88, 5.59], [6.72, 5.44, 8.84], [8.41, 0.55, 6.94], [8.93, 2.42, 4.28], [7.28, 10.03, 3.43], [3.85, 5.59, 1.23], [3.25, 8.55, 2.4], [0.56, 0.02, 2.81], [7.99, 0.92, 0.25], [3.78, 10.15, 5.44]], "O": [[1.99, 8.39, 8.71], [3.89, 9.93, 1.02], [2.99, 6.62, 7.02], [1.83, 1.74, 1.59], [2.75, 4.02, 0.55], [0.63, 8.26, 6.68], [0.87, 6.06, 4.91], [3.56, 5.19, 4.95], [4.47, 2.41, 2.75], [8.88, 0.44, 2.2], [7.08, 0.77, 8.57], [2.65, 6.51, 2.68], [5.54, 0.49, 4.5], [9.57, 1.96, 10.14], [0.13, 4.8, 0.87], [0.72, 1.64, 4.17], [0.05, 5.7, 7.48], [7.85, 7.13, 8.45], [3.15, 7.43, 0.46], [5.42, 5.2, 2.2], [8.66, 0.32, 4.87], [7.69, 2.26, 6.16], [4.78, 1.03, 7.26], [0.88, 3.57, 8.81], [3.81, 8.33, 4.4], [9.11, 4.25, 5.08], [4.39, 8.8, 6.84], [2.01, 0.32, 6.4], [6.19, 6.45, 4.61], [2.72, 0.17, 3.45], [8.6, 7.12, 5.49], [1.89, 0.91, 9.03], [7.39, 8.21, 3.05], [8.47, 4.61, 9.42], [5.31, 3.39, 5.56], [9.78, 10.19, 8.34], [9.59, 3.14, 2.48], [4.41, 1.97, 10.07], [10.0, 7.17, 10.0], [4.79, 5.76, 9.58], [0.47, 8.65, 3.85], [7.02, 2.79, 0.79], [7.11, 2.32, 3.5], [6.24, 0.5, 1.59], [7.94, 5.44, 3.03], [7.54, 9.07, 0.32], [5.25, 8.9, 9.23], [7.32, 6.3, 0.71], [3.54, 3.54, 7.78], [3.22, 2.09, 5.04], [2.03, 3.82, 3.09], [7.08, 9.13, 6.74], [1.64, 3.68, 5.97], [1.38, 9.04, 1.36], [10.14, 1.91, 6.88], [5.18, 7.87, 1.9], [6.12, 3.53, 8.26], [7.36, 5.19, 6.63], [5.63, 6.74, 7.36], [1.85, 5.92, 9.14]]}}, "density": {"method": "The volume that VASP's r²SCAN+rVV10 gave after the learned potential's quench.", "known_error": "It was 4% from the measured density (root mean square) in 45 oxide glasses and dense films.", "g_per_cm3": 5.87}, "thermal_conductivity": {"method": "Calculated by the harmonic theory of Allen and Feldman, in r²SCAN+rVV10 without spin, by our plane-wave PAW DFT code. That relaxed the cell's atoms again at its volume, to 0.003 eV/Å, and found its force constants by perturbation theory, at 500 eV and Γ. They were interpolated to 4×4×4 wavevectors, with the long-ranged forces of the Born charges. A mode's diffusivity sums its couplings to the others by the heat flux, and we gave that sum's delta function a Gaussian's standard deviation of 1.5 meV, which is four spacings of the lower half of the modes. The modes have Bose–Einstein statistics, and the structure is frozen at every temperature. Anharmonicity, the long free paths of sound waves, any electrons' heat and a film's interfaces are left out.", "known_error": "It usually reads low, and it failed its check on films. For about 55 bulk oxide glasses at room temperature, it gave a median 0.8 of the measured value, and 0.65 to 1.1 for eight in ten. About a quarter of those were measured as diffusivities, which we multiplied by our own heat capacities. For 19 oxide and nitride films the median was 0.8 too, but that range was 0.5 to 1.6, and it predicted the changes between one laboratory's films no better than assuming none. In–Zn and In–Ga–Zn oxides read 0.45 to 0.75, and no oxide of Hf or Zr could be checked. Other temperatures are nearly unchecked, and the cold values can be much lower still, as Si₃N₄'s was at 100 K.", "at_300_k_w_per_m_k": 1.06, "along_x_y_and_z_at_300_k_w_per_m_k": [1.03, 0.988, 1.16], "by_temperature_w_per_m_k": {"100 K": 0.408, "150 K": 0.637, "200 K": 0.82, "250 K": 0.958, "300 K": 1.06, "400 K": 1.19, "500 K": 1.27, "600 K": 1.31}}, "dielectric_response": {"method": "Perturbation theory in r²SCAN+rVV10 by our DFT code, on a shifted 2×2×2 mesh, with the ions' part from the harmonic modes at Γ. One soft mode can dominate that part in a cell.", "known_error": "These weren't themselves checked against measurements. In 356 oxide cells both constants were a median 2% above those of a method in VASP, whose static constant erred by about 25% against measured oxides. That one was 1.6 to 1.8 times too high for five of nine films with much La or Zr, and only 0.4 to 0.6 of the four highest measured constants, those of Nb₂O₅, SrTa₂O₆, LaLuO₃ and a bismuth borate.", "electronic_dielectric_constant": 3.43, "static_dielectric_constant": 12.2, "mean_born_charges_e": {"Al": 2.95, "Hf": 4.56, "O": -2.09}}, "run_times": ["r²SCAN+rVV10 relaxation, perturbation theory with a field and Allen–Feldman sums in our DFT code (96 atoms): 470 s on 16 vCPUs (AMD EPYC)."]}